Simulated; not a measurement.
{"material": "amorphous SiO₂/largely crystalline HfO₂ with an oxide layer of 50% Ce and 50% Nb", "family": "dipole layers between amorphous silica and largely crystalline hafnia", "design": {"dopant": "Nb", "codopant": "Ce", "share": 50}, "added_cations_1e14_per_cm2": {"Ce": 3.63, "Nb": 3.63}, "method": "Learned potentials made this structure. NEP89 quenched the two films, and PET-MAD relaxed them, and then, with every mass set to 25 u, melted the middle of the stack at 5000 K, held it at 3200 K for 4.5 ps, cooled it to 1400 K in 9 ps and then to 100 K, and relaxed it. r²SCAN at 500 eV (PAW, Γ point, dipole correction) then relaxed it for up to 12 steps, towards 0.12 eV/Å. Atoms tagged 0 stayed where the potentials put them, and those tagged 2 moved as one body. The undoped stacks' and crystalline oxides' values were calculated beforehand in the DFT code, with the same PAW files. A threshold shift is the vacuum step of a blank, which is the same stack with a layer of HfO₂, less this stack's.", "check_against_measurements": "This method missed its check: for six elements, differences between mean shifts were 0.32 V off, where 0.25 was allowed and predicting no change gives 0.44. That supports a large change's direction, and not its size. The other quantities are unchecked. No measured shift was compared for Ce. No measured shift was compared for Nb.", "limits": "There is no silicon channel, gate metal or fixed charge, and the layer was put at the interface by hand. The potentials have no explicit long-range electrostatics. PET-MAD's energies favour large dipoles more than r²SCAN's do, so it probably exaggerates differences between layers. The slab's free faces can set its gap. The melt's height is fixed by an assumed volume for each oxide, which the added thickness mostly repeats.", "note": "This is one small glass. Its step scatters from glass to glass by 0.6 to 1.2 V, depending on the layer, so only the mean of many is a prediction. A state's shares are as the DFT code divides it among the atoms, and another division would give other shares.", "zero_of_the_shifts": "The blank only adds HfO₂ to HfO₂, which should shift nothing, yet its vacuum step lies 0.26 ± 0.05 V from that of the stack with no layer, for an unknown cause. So the zero of these shifts is unsure by about that much, and those from the blank were mostly more negative than the measured ones.", "threshold_shift_of_all_cells_V": {"mean": -0.477, "standard_error": 0.052, "cells": 123, "mean_from_the_stack_with_no_layer": -0.204}, "r2SCAN": {"vacuum_step_hafnia_less_silica_eV": -0.628, "slab_gap_eV": 1.455, "highest_filled_state_shares": {"Si": 0.0, "O": 0.94, "Hf": 0.04, "Ce": 0.03, "Nb": 0.0}, "lowest_empty_state_shares": {"Si": 0.0, "O": 0.04, "Hf": 0.0, "Ce": 0.96, "Nb": 0.0}, "threshold_shift_V": -0.619, "largest_force_left_eV_per_angstrom": 0.104, "dopants": {"Ce": {"effective_coordination_number": 4.41, "oxygen_bond_angstrom": 2.178, "share_of_its_oxygens_on_Si": 0.33, "share_of_its_oxygens_on_Hf": 0.44}, "Nb": {"effective_coordination_number": 5.64, "oxygen_bond_angstrom": 1.975, "share_of_its_oxygens_on_Si": 0.15, "share_of_its_oxygens_on_Hf": 0.55}}, "Si_O_Si_bridges": 43, "oxygens_on_one_Si": 10, "O_O_bonds": 0}, "structure_from_the_learned_potentials": {"cell_angstrom": [10.5, 10.5, 30.0], "elements": "Si O O O O O O Si O Si O O Si O Si Si O O O O O O O Si O Si Si Si O Si O O Si O Si O O O Si Si O O O O O O Si Si O O O O O O Si Si O O O O O Si Si O O O O Si O Si O Si Hf O O Hf O O Hf Hf Hf O O Hf O O Hf O O O O O O Hf Hf O O Hf O O O O O O O O Hf O O Hf O O Hf Hf O O Hf O O O O O O Hf O Hf O O O Hf O O O Hf Hf Hf Hf O O O O O Hf Hf O O O O Ce O Nb O Nb Ce O O Ce Ce O O O O O Nb Nb O O O O O", "tags": "11101010101011101001100101010110001111101001011000011100110100110100000121111222111222112121221211121112111222122122121122212111121221212121222211111111111111111111111111", "positions_angstrom": [[6.527, 4.359, 12.158], [1.854, 5.99, 10.781], [0.917, 3.848, 11.8], [4.388, 4.452, 6.304], [0.386, 8.406, 12.452], [7.135, 4.186, 6.237], [2.52, 9.996, 13.73], [8.097, 5.47, 6.613], [5.925, 2.836, 12.252], [2.338, 1.19, 6.048], [6.114, 1.382, 10.051], [5.652, 2.505, 7.682], [5.699, 7.598, 9.806], [7.026, 6.7, 10.024], [0.798, 5.484, 11.912], [0.326, 8.301, 8.674], [8.279, 8.492, 12.006], [5.387, 7.601, 8.282], [7.51, 8.94, 7.215], [6.714, 0.183, 12.303], [2.444, 6.206, 16.407], [2.685, 3.723, 8.016], [7.8, 0.941, 7.806], [1.54, 2.555, 11.017], [9.202, 10.196, 5.66], [5.722, 1.338, 11.656], [0.176, 9.542, 5.991], [2.129, 9.981, 17.434], [9.549, 5.746, 5.912], [2.873, 0.899, 13.034], [9.857, 6.208, 11.568], [5.148, 8.707, 6.02], [6.307, 1.23, 8.453], [0.181, 9.492, 7.605], [2.694, 7.355, 10.607], [5.32, 5.532, 12.271], [9.767, 8.298, 9.889], [4.254, 7.011, 10.245], [7.305, 5.241, 9.367], [5.132, 10.328, 6.276], [5.011, 0.497, 15.58], [1.743, 5.409, 6.076], [5.978, 4.854, 8.518], [0.587, 10.369, 17.721], [0.517, 6.892, 7.883], [3.047, 2.457, 10.214], [4.665, 6.979, 12.745], [0.481, 6.482, 6.309], [0.49, 7.967, 5.524], [2.345, 2.781, 5.591], [3.814, 0.568, 5.731], [6.112, 9.02, 10.434], [1.844, 8.316, 9.583], [1.613, 1.372, 12.104], [2.765, 4.144, 6.446], [6.256, 7.944, 6.951], [7.351, 4.337, 10.714], [7.533, 4.593, 13.396], [8.501, 5.274, 8.188], [4.234, 0.861, 12.128], [6.557, 0.323, 5.613], [7.849, 10.387, 6.544], [6.788, 9.104, 11.927], [3.194, 7.657, 12.202], [1.267, 0.123, 5.419], [0.797, 2.361, 9.576], [5.297, 0.058, 7.902], [2.272, 2.344, 8.762], [1.971, 1.234, 7.632], [5.749, 4.013, 7.128], [7.004, 6.656, 6.333], [9.695, 7.87, 11.499], [9.911, 2.188, 24.146], [4.52, 0.557, 20.361], [9.924, 4.099, 20.753], [0.423, 5.972, 20.354], [1.704, 0.459, 21.025], [3.513, 3.937, 24.572], [2.071, 7.436, 23.051], [4.662, 5.685, 24.139], [2.831, 3.694, 18.983], [2.974, 2.036, 14.22], [2.056, 5.571, 19.121], [9.91, 5.688, 24.154], [5.911, 5.686, 22.554], [5.953, 0.435, 24.52], [0.45, 2.156, 20.508], [1.922, 3.666, 20.88], [8.762, 7.439, 24.581], [9.607, 5.678, 18.785], [8.765, 0.444, 24.581], [4.304, 2.517, 17.835], [8.763, 3.936, 24.576], [4.66, 9.183, 24.144], [8.37, 9.022, 20.11], [0.661, 9.181, 22.569], [1.726, 3.49, 17.082], [8.479, 4.088, 19.333], [4.471, 7.337, 19.933], [0.704, 3.939, 24.519], [10.272, 2.913, 15.461], [6.113, 5.33, 16.171], [10.327, 5.503, 16.087], [3.189, 9.184, 22.757], [9.63, 2.438, 18.862], [6.431, 9.246, 18.842], [2.896, 7.298, 18.286], [8.44, 2.189, 22.757], [0.705, 0.438, 24.519], [7.326, 7.438, 23.047], [6.747, 2.483, 18.822], [3.513, 7.436, 24.571], [9.912, 9.187, 24.156], [5.618, 5.707, 20.458], [8.44, 9.19, 22.77], [3.185, 5.686, 22.755], [0.229, 1.842, 17.287], [0.668, 2.187, 22.563], [9.782, 10.422, 20.234], [0.8, 7.675, 18.485], [0.659, 5.69, 22.567], [3.192, 2.185, 22.762], [5.954, 3.942, 24.519], [5.721, 2.091, 20.513], [3.514, 0.434, 24.575], [5.297, 9.25, 20.494], [4.61, 3.859, 20.258], [8.197, 6.687, 16.326], [6.73, 5.477, 18.833], [7.328, 0.439, 23.053], [1.877, 7.483, 20.955], [8.438, 5.689, 22.766], [5.953, 7.432, 24.515], [6.768, 7.621, 17.388], [7.324, 3.939, 23.047], [0.959, 9.222, 20.316], [4.66, 2.186, 24.151], [8.846, 0.985, 16.68], [5.914, 2.192, 22.569], [1.632, 2.034, 18.943], [0.704, 7.438, 24.529], [5.914, 9.182, 22.562], [2.075, 3.936, 23.046], [2.077, 0.435, 23.048], [4.276, 4.971, 17.921], [9.824, 7.756, 20.674], [2.583, 0.882, 16.707], [2.509, 8.723, 16.51], [8.344, 4.587, 15.383], [7.118, 3.982, 20.954], [4.022, 1.933, 15.899], [6.034, 2.694, 16.06], [5.871, 3.83, 17.583], [1.66, 8.157, 14.244], [6.869, 9.069, 16.127], [6.951, 7.568, 20.92], [6.992, 0.484, 16.879], [1.415, 4.225, 15.188], [4.152, 6.84, 14.285], [7.99, 3.912, 17.272], [3.823, 4.078, 15.396], [0.01, 8.162, 15.695], [8.637, 8.245, 18.241], [4.25, 5.858, 15.918], [9.966, 7.124, 17.12], [5.807, 8.118, 12.775], [2.724, 9.362, 18.895], [7.049, 0.221, 20.925], [4.719, 7.374, 17.183], [1.221, 5.821, 13.452]]}, "structure_after_r2SCAN": {"cell_angstrom": [10.5, 10.5, 30.0], "elements": "Si O O O O O O Si O Si O O Si O Si Si O O O O O O O Si O Si Si Si O Si O O Si O Si O O O Si Si O O O O O O Si Si O O O O O O Si Si O O O O O Si Si O O O O Si O Si O Si Hf O O Hf O O Hf Hf Hf O O Hf O O Hf O O O O O O Hf Hf O O Hf O O O O O O O O Hf O O Hf O O Hf Hf O O Hf O O O O O O Hf O Hf O O O Hf O O O Hf Hf Hf Hf O O O O O Hf Hf O O O O Ce O Nb O Nb Ce O O Ce Ce O O O O O Nb Nb O O O O O", "tags": "11101010101011101001100101010110001111101001011000011100110100110100000121111222111222112121221211121112111222122122121122212111121221212121222211111111111111111111111111", "positions_angstrom": [[6.484, 4.274, 12.082], [1.844, 5.941, 10.694], [0.912, 3.799, 11.779], [4.388, 4.452, 6.304], [0.392, 8.34, 12.376], [7.135, 4.186, 6.237], [2.505, 9.875, 13.608], [8.097, 5.47, 6.613], [5.862, 2.765, 12.221], [2.338, 1.19, 6.048], [6.139, 1.345, 10.045], [5.652, 2.505, 7.682], [5.706, 7.568, 9.802], [7.026, 6.662, 10.032], [0.789, 5.443, 11.83], [0.326, 8.301, 8.674], [8.27, 8.436, 11.991], [5.387, 7.601, 8.282], [7.51, 8.94, 7.215], [6.696, 0.127, 12.302], [2.434, 6.002, 16.258], [2.685, 3.723, 8.016], [7.8, 0.941, 7.806], [1.514, 2.506, 10.986], [9.202, 10.196, 5.66], [5.699, 1.262, 11.627], [0.176, 9.542, 5.991], [2.151, 9.79, 17.297], [9.549, 5.746, 5.912], [2.842, 0.772, 12.914], [9.842, 6.156, 11.488], [5.148, 8.707, 6.02], [6.307, 1.23, 8.453], [0.181, 9.492, 7.605], [2.686, 7.315, 10.565], [5.286, 5.442, 12.171], [9.743, 8.283, 9.86], [4.258, 6.975, 10.225], [7.31, 5.212, 9.362], [5.132, 10.328, 6.276], [5.036, 0.341, 15.377], [1.743, 5.409, 6.076], [5.978, 4.854, 8.518], [0.607, 10.177, 17.58], [0.517, 6.892, 7.883], [3.032, 2.449, 10.214], [4.648, 6.892, 12.658], [0.481, 6.482, 6.309], [0.49, 7.967, 5.524], [2.345, 2.781, 5.591], [3.814, 0.568, 5.731], [6.12, 8.995, 10.413], [1.839, 8.306, 9.57], [1.566, 1.273, 12.012], [2.765, 4.144, 6.446], [6.256, 7.944, 6.951], [7.336, 4.248, 10.659], [7.514, 4.522, 13.289], [8.501, 5.274, 8.188], [4.203, 0.74, 12.004], [6.557, 0.323, 5.613], [7.849, 10.387, 6.544], [6.781, 9.05, 11.911], [3.173, 7.589, 12.152], [1.267, 0.123, 5.419], [0.781, 2.368, 9.538], [5.297, 0.058, 7.902], [2.272, 2.344, 8.762], [1.971, 1.234, 7.632], [5.749, 4.013, 7.128], [7.004, 6.656, 6.333], [9.682, 7.823, 11.457], [9.818, 1.957, 23.959], [4.472, 0.349, 20.144], [9.878, 3.865, 20.578], [0.381, 5.739, 20.188], [1.632, 0.228, 20.828], [3.42, 3.706, 24.386], [1.977, 7.205, 22.864], [4.568, 5.454, 23.952], [2.809, 3.492, 18.818], [2.958, 1.912, 14.086], [2.015, 5.353, 18.942], [9.816, 5.456, 23.968], [5.818, 5.455, 22.367], [5.86, 0.204, 24.333], [0.428, 1.928, 20.316], [1.88, 3.454, 20.699], [8.668, 7.208, 24.394], [9.602, 5.446, 18.591], [8.671, 0.213, 24.394], [4.315, 2.321, 17.674], [8.669, 3.705, 24.389], [4.566, 8.952, 23.958], [8.3, 8.781, 19.957], [0.567, 8.95, 22.382], [1.746, 3.259, 16.892], [8.458, 3.859, 19.163], [4.417, 7.107, 19.766], [0.611, 3.708, 24.332], [10.269, 2.756, 15.283], [6.108, 5.164, 16.052], [10.34, 5.329, 15.908], [3.095, 8.953, 22.57], [9.62, 2.209, 18.664], [6.392, 9.012, 18.663], [2.884, 7.076, 18.157], [8.347, 1.958, 22.57], [0.611, 0.206, 24.332], [7.233, 7.207, 22.86], [6.744, 2.268, 18.649], [3.419, 7.204, 24.385], [9.818, 8.956, 23.969], [5.589, 5.49, 20.281], [8.346, 8.959, 22.583], [3.092, 5.455, 22.569], [0.236, 1.64, 17.097], [0.574, 1.956, 22.377], [9.704, 10.179, 20.028], [0.789, 7.492, 18.312], [0.566, 5.459, 22.38], [3.098, 1.954, 22.576], [5.86, 3.711, 24.332], [5.69, 1.852, 20.328], [3.42, 0.203, 24.388], [5.222, 9.037, 20.301], [4.592, 3.629, 20.044], [8.189, 6.48, 16.162], [6.727, 5.265, 18.66], [7.234, 0.208, 22.866], [1.816, 7.258, 20.761], [8.345, 5.458, 22.579], [5.859, 7.201, 24.328], [6.744, 7.408, 17.213], [7.231, 3.708, 22.86], [0.884, 8.996, 20.126], [4.566, 1.955, 23.965], [8.879, 0.789, 16.429], [5.82, 1.961, 22.382], [1.627, 1.831, 18.763], [0.61, 7.207, 24.342], [5.821, 8.951, 22.375], [1.982, 3.704, 22.86], [1.983, 0.204, 22.861], [4.262, 4.797, 17.772], [9.764, 7.512, 20.481], [2.624, 0.674, 16.56], [2.49, 8.535, 16.349], [8.367, 4.408, 15.252], [7.067, 3.764, 20.767], [4.037, 1.76, 15.746], [6.026, 2.543, 15.894], [5.862, 3.646, 17.443], [1.662, 8.025, 14.188], [6.861, 8.885, 15.976], [6.877, 7.329, 20.738], [7.023, 0.304, 16.703], [1.435, 4.046, 15.013], [4.138, 6.706, 14.185], [7.973, 3.679, 17.109], [3.837, 3.907, 15.238], [-0.03, 7.993, 15.573], [8.599, 8.014, 18.08], [4.247, 5.675, 15.788], [9.947, 6.927, 16.987], [5.798, 8.026, 12.716], [2.739, 9.147, 18.741], [6.972, -0.003, 20.734], [4.694, 7.197, 17.036], [1.227, 5.775, 13.358]]}, "run_times": ["melt and quench of 2 cells with the learned potential PET-MAD, 64 runs (170 atoms): 2,594 to 6,460 s each on 4 vCPUs (AMD EPYC, Intel Xeon).", "r²SCAN relaxation, 128 runs (170 atoms): 470 to 13,228 s each on 16 vCPUs (AMD EPYC, Intel Xeon).", "HSE06 single point, 4 runs (170 atoms): 803 to 1,091 s each on 16 vCPUs (AMD EPYC)."]}